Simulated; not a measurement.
{"formula": "K3Y3TiSe8", "space_group": "R-3m", "property": "electric field gradients and quadrupole couplings", "method": {"name": "r²SCAN+rVV10", "program": "dft", "known_error": "In our tests on 74 crystals, 83 quadrupole couplings of various elements lay typically 10% from the measured ones, and within 25% four times in five, though small ones can be far off."}, "notes": ["The gradients are for atoms at rest. Vzz is the tensor's principal value of largest size. A coupling is the size of eQVzz/h, for the isotope's tabulated quadrupole moment Q (Stone, IAEA, INDC(NDS)-0833, 2021). A site's number counts its element's sites in the structure's order.", "The remaining notes are on the crystal's structure and ground state.", "The gap in r²SCAN+rVV10 is typically 20 to 30% too narrow, by our tests."], "structure": {"cell": {"a": 8.102, "c": 23.09}, "sites": [["K", "9d", 0.5, 0, 0.5], ["Y", "9e", 0.5, 0, 0], ["Ti", "3a", 0, 0, 0], ["Se", "6c", 0, 0, 0.2637], ["Se", "18h", 0.154, 0.846, 0.065]], "relaxed_in": "r²SCAN+rVV10", "starting_structure": "a calculated one from the Alexandria database"}, "values": {"sites": {"K": {"Vzz_1e21_V_per_m2": -1.82, "asymmetry": 0.07, "isotope": "39K", "quadrupole_coupling_size_MHz": 2.66, "highest_NQR_line_MHz": 1.33}, "Y": {"Vzz_1e21_V_per_m2": 2.2, "asymmetry": 0.23}, "Ti": {"Vzz_1e21_V_per_m2": -0.144, "asymmetry": 0.0, "Vzz_axis": "along c", "isotope": "49Ti", "quadrupole_coupling_size_MHz": 0.861, "highest_NQR_line_MHz": 0.185}, "Se1": {"Vzz_1e21_V_per_m2": 2.12, "asymmetry": 0.0}, "Se2": {"Vzz_1e21_V_per_m2": 8.81, "asymmetry": 0.14}}}, "ground_state": {"method": "r²SCAN+rVV10", "program": "dft", "energy_above_hull_meV_per_atom": 49, "magnetic_order": "none"}, "run_times": {"this_property": ["r²SCAN+rVV10 single point with electric field gradients (15 atoms, 108 k-points): 55 s on 4 vCPUs (Intel Xeon)."]}}